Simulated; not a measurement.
{"material": "amorphous B₅₀Si₂₉Zn₁₄P₇ oxide", "family": "silicate glasses and oxynitrides", "design": {"base": "B", "second": "Si", "second_percent": 29, "third": "Zn", "third_percent": 14, "fourth": "P", "fourth_percent": 7, "nitrogen": 0}, "nominal_atomic_percent": {"B": 18.9, "O": 62.19, "P": 2.65, "Si": 10.96, "Zn": 5.29}, "method": "One cell of this glass, which learned potentials quenched from the melt and DFT then relaxed. One cell's values scatter about the glass's. Springs kept the hot anions from pairing. So fast a quench leaves more disorder than a real glass has, and the composition may really crystallise or unmix. VASP then calculated the cells in r²SCAN+rVV10 at one k-point, without spin. A cell counts as relaxed if no force is over 0.15 eV/Å. A learned potential proposes how the ions follow a strain or a field, and directions in which it slides are pinned. That can leave one cell's modulus a fifth too high. The moduli are Voigt's averages, an upper bound. Neighbours are counted within 1.32 times the cation's usual distance to its three nearest anions, and their means are over the cations. The mean bond length averages each kind of bond's median. The formation energy is from the elements' crystals and molecules, whose runs had their own cutoff and k-meshes, with no correction. The electrons' responses are plain r²SCAN's. The spectrum is of independent electrons on a finer mesh, with the empty bands raised by HSE06's shift. Tauc's line is fitted where α is 30,000 to 200,000 per cm, and no gap is given where it ends well below the cells' lowest transitions. The index is at 633 nm, from ε∞ in a finite field, with that spectrum's dispersion.", "check_against_measurements": {"summary": "Against measurements on dense films and bulk glasses of oxides and oxynitrides, this method's mean error, and its root-mean-square error in a change, were: density 1% low and 5% (45 cases); Young's modulus 18% low and 21% (29 cases); index 1% high and 3% (34 cases); dielectric constant κ 3% low and 37% (76 cases); Tauc gap 13% low and 23% (31 cases, and 1 with no value). Over amorphous materials of all sorts, they were 1% high and 2% for 50 bond lengths, and 1% high and 13% for 53 coordination numbers. No formation energy or thermal conductivity was compared.", "properties": {"density": {"bar": "met", "least_change_taken_as_resolved": "12%"}, "Young's modulus": {"bar": "missed, with an error in a change of 21% (23% among films), against a bar of 11% and 64% for predicting no change", "least_change_taken_as_resolved": "26%"}, "refractive index": {"bar": "missed, with an error in a change of 4.1% among films, against a bar of 3.5% and 19% for predicting no change", "least_change_taken_as_resolved": "7%"}, "dielectric constant κ": {"bar": "missed, with an error in a change of 37% (45% among films), against a bar of 15% and 90% for predicting no change", "least_change_taken_as_resolved": "57%"}, "Tauc gap": {"bar": "missed, with an error in a change of 23%, against a bar of 9% and 39% for predicting no change", "least_change_taken_as_resolved": "26%"}, "mean bond length": {"bar": "missed, with an error in a change of 2.7% among films, against a bar of 2% and 22% for predicting no change", "least_change_taken_as_resolved": "4%"}, "mean coordination number": {"bar": "missed, with an error in a change of 13% (15% among films), against a bar of 10% and 69% for predicting no change", "least_change_taken_as_resolved": "17%"}}}, "atoms_in_the_cell": {"B": 18, "O": 60, "P": 2, "Si": 11, "Zn": 6}, "density_g_per_cm3": 2.385, "youngs_modulus_gpa": 35.796, "mean_coordination": 3.486, "mean_bond_length_angstrom": 1.565, "formation_energy_ev_per_atom": -2.511, "bulk_modulus_gpa": 22.723, "shear_modulus_gpa": 14.464, "failures": [], "structure_from_the_learned_potential": {"cubic_cell_side_angstrom": 11.034, "positions_angstrom": {"B": [[6.922, 7.649, 1.077], [9.326, 4.905, 8.685], [2.859, 1.493, 8.999], [3.293, 7.089, 6.06], [8.637, 5.596, 7.162], [4.505, 0.121, 7.371], [5.055, 10.43, 5.194], [10.924, 9.569, 9.498], [3.229, 9.284, 1.77], [7.768, 5.482, 1.914], [2.511, 3.595, 10.293], [4.173, 0.105, 3.057], [4.631, 7.92, 0.344], [1.423, 7.836, 2.509], [8.298, 1.155, 5.765], [4.738, 8.81, 6.765], [0.858, 5.772, 3.846], [6.769, 5.601, 5.998]], "O": [[9.62, 1.698, 11.033], [11.012, 2.017, 3.048], [8.166, 8.155, 0.715], [2.254, 2.967, 2.091], [6.379, 5.218, 7.253], [0.358, 8.321, 1.9], [8.082, 6.038, 6.001], [1.006, 8.89, 9.138], [4.339, 3.9, 6.332], [1.185, 3.74, 10.02], [5.823, 2.887, 8.3], [8.643, 1.161, 2.251], [4.92, 2.84, 1.587], [8.967, 6.22, 8.401], [5.826, 8.417, 0.8], [10.971, 3.905, 1.24], [9.027, 4.275, 7.488], [5.023, 10.391, 3.837], [6.778, 6.449, 1.663], [8.629, 10.935, 6.26], [7.277, 4.174, 1.982], [1.573, 0.961, 9.186], [3.298, 6.018, 5.239], [0.276, 6.369, 4.929], [1.512, 6.496, 2.904], [4.417, 7.477, 6.734], [7.938, 1.276, 8.765], [10.655, 8.462, 6.472], [7.137, 2.045, 0.474], [4.467, 0.342, 5.945], [7.674, 9.144, 9.263], [8.959, 1.711, 4.717], [10.231, 10.609, 3.743], [2.137, 7.843, 6.221], [4.038, 4.029, 3.712], [1.103, 10.959, 6.896], [0.62, 6.22, 7.576], [5.862, 0.237, 7.883], [4.614, 6.763, 10.651], [10.062, 9.099, 10.435], [2.539, 8.65, 2.748], [10.549, 10.757, 8.871], [4.32, 5.011, 8.759], [5.593, 9.289, 5.82], [7.262, 1.888, 6.306], [5.94, 5.491, 4.922], [10.769, 1.915, 7.745], [9.738, 4.233, 9.802], [4.053, 9.678, 7.595], [3.228, 2.541, 9.794], [3.685, 10.566, 1.918], [9.046, 5.748, 2.031], [0.112, 6.15, 10.855], [3.482, 8.597, 0.587], [5.876, 4.382, 10.796], [3.175, 4.578, 10.989], [0.743, 4.417, 3.726], [8.071, 10.765, 0.324], [3.879, 1.38, 3.412], [3.627, 0.989, 8.057]], "P": [[8.421, 1.186, 0.734], [0.509, 0.676, 8.067]], "Si": [[6.301, 3.39, 0.982], [8.441, 9.333, 10.623], [4.421, 4.849, 5.015], [6.702, 1.636, 7.82], [0.026, 4.55, 10.825], [9.786, 1.063, 3.477], [4.537, 5.196, 10.355], [5.18, 4.21, 7.675], [0.727, 3.334, 2.534], [0.539, 7.17, 6.293], [3.746, 2.81, 2.691]], "Zn": [[0.56, 6.996, 9.252], [9.503, 2.246, 9.168], [10.08, 7.144, 1.409], [7.874, 10.341, 7.9], [2.074, 9.39, 7.552], [10.153, 9.873, 5.413]]}}, "structure_relaxed_by_dft": {"cubic_cell_side_angstrom": 11.012, "positions_angstrom": {"B": [[6.923, 7.628, 1.116], [9.312, 4.92, 8.666], [2.819, 1.509, 8.982], [3.286, 7.064, 6.035], [8.623, 5.62, 7.138], [4.484, 0.091, 7.394], [5.058, 10.379, 5.214], [10.903, 9.576, 9.461], [3.221, 9.254, 1.793], [7.762, 5.447, 1.96], [2.522, 3.626, 10.274], [4.205, 0.097, 3.067], [4.64, 7.901, 0.362], [1.372, 7.845, 2.51], [8.276, 1.135, 5.752], [4.74, 8.751, 6.794], [0.851, 5.746, 3.851], [6.769, 5.605, 5.951]], "O": [[9.612, 1.671, 10.991], [10.986, 1.996, 3.033], [8.166, 8.12, 0.72], [2.254, 2.925, 2.065], [6.387, 5.19, 7.205], [0.313, 8.343, 1.893], [8.074, 6.073, 5.976], [1.031, 8.915, 9.128], [4.333, 3.903, 6.285], [1.2, 3.807, 9.99], [5.785, 2.875, 8.27], [8.622, 1.159, 2.229], [4.907, 2.812, 1.534], [8.973, 6.246, 8.378], [5.826, 8.4, 0.849], [10.955, 3.89, 1.231], [8.999, 4.286, 7.468], [5.04, 10.347, 3.854], [6.779, 6.43, 1.713], [8.607, 10.89, 6.249], [7.254, 4.142, 1.991], [1.496, 1.051, 9.132], [3.293, 6.016, 5.183], [0.282, 6.318, 4.958], [1.454, 6.501, 2.896], [4.404, 7.418, 6.744], [7.917, 1.279, 8.756], [10.627, 8.432, 6.477], [7.141, 2.036, 0.445], [4.439, 0.301, 5.963], [7.636, 9.102, 9.248], [8.935, 1.694, 4.702], [10.186, 10.564, 3.726], [2.137, 7.837, 6.19], [4.042, 4.032, 3.653], [1.089, 10.955, 6.855], [0.664, 6.222, 7.601], [5.841, 0.224, 7.9], [4.664, 6.776, 10.598], [10.038, 9.1, 10.394], [2.488, 8.657, 2.765], [10.506, 10.744, 8.804], [4.324, 5.015, 8.721], [5.597, 9.236, 5.847], [7.231, 1.861, 6.292], [5.935, 5.496, 4.878], [10.682, 1.914, 7.657], [9.715, 4.24, 9.783], [4.049, 9.617, 7.622], [3.212, 2.55, 9.779], [3.703, 10.528, 1.936], [9.044, 5.711, 2.099], [0.071, 6.171, 10.854], [3.471, 8.531, 0.629], [5.9, 4.383, 10.754], [3.204, 4.601, 10.968], [0.774, 4.388, 3.716], [8.049, 10.732, 0.327], [3.928, 1.38, 3.412], [3.582, 0.931, 8.081]], "P": [[8.412, 1.173, 0.716], [0.468, 0.702, 8.004]], "Si": [[6.296, 3.372, 0.959], [8.418, 9.301, 10.601], [4.416, 4.845, 4.963], [6.676, 1.626, 7.812], [0.02, 4.567, 10.809], [9.757, 1.049, 3.458], [4.563, 5.209, 10.313], [5.172, 4.205, 7.632], [0.732, 3.308, 2.522], [0.551, 7.15, 6.3], [3.752, 2.79, 2.66]], "Zn": [[0.57, 7.025, 9.268], [9.475, 2.264, 9.132], [10.027, 7.129, 1.43], [7.858, 10.315, 7.898], [2.07, 9.392, 7.511], [10.123, 9.837, 5.404]]}}, "run_times": ["melt and quench on the learned potential PET-MAD-S 1.6 (with VASP's single points, to correct its pressure), 6 runs (97 to 102 atoms): 6,932 to 7,631 s each on 4 vCPUs (AMD EPYC).", "r²SCAN+rVV10 relaxation in VASP, 6 runs (97 to 102 atoms): 657 to 2,214 s each on 16 vCPUs (AMD EPYC, Intel Xeon).", "r²SCAN response to a field in VASP, 4 runs (101 to 102 atoms): 1,015 to 1,753 s each on 16 vCPUs (AMD EPYC, Intel Xeon).", "r²SCAN response to a field in VASP (again, by damped steps, as the Born charges had missed their sum rule), 3 runs (101 to 102 atoms): 1,061 to 2,801 s each on 16 vCPUs (AMD EPYC, Intel Xeon).", "r²SCAN+rVV10 force constants in VASP, 4 runs (101 to 102 atoms): 840 to 1,342 s each on 16 vCPUs (AMD EPYC, Intel Xeon).", "r²SCAN+rVV10 elastic constants in VASP, 4 runs (97 to 101 atoms): 1,995 to 2,728 s each on 16 vCPUs (AMD EPYC, Intel Xeon).", "HSE06 levels in VASP, 4 runs (101 to 102 atoms): 131 to 388 s each on 16 vCPUs (AMD EPYC, Intel Xeon).", "r²SCAN optical spectrum in VASP, 4 runs (101 to 102 atoms): 517 to 909 s each on 16 vCPUs (AMD EPYC, Intel Xeon).", "r²SCAN+rVV10 elastic constants in VASP, with no result, 2 runs: 2,235 to 2,305 s each on 16 vCPUs (AMD EPYC)."]}